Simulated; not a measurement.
{"formula": "In(NO3)3", "space_group": "Cc", "property": "point defect", "of": {"defect": "interstitial O"}, "method": {"name": "r²SCAN supercell at one k-point, searched from several starting structures in PBEsol, corrected for its size, and set against HSE06's band edges", "program": "VASP 6.6.1, with our DFT code for the band edges and the permittivity, and pydefect 0.10.1 for the correction"}, "notes": ["Charges from +2 to −2 were calculated, in a supercell of 104 atoms whose images lie 11.7 Å apart. There, at one mean-value k-point, away from Γ, VASP relaxed 17 defect structures with PBEsol, and then, with r²SCAN, the best at each charge that the defect held. A relaxation stops, often at its first step in the second functional, once it is predicted to gain under 4 meV more in the first or 8 meV in the second, and that gain is counted. One that runs out of steps may have up to 50 meV left. The size correction (after Kumagai and Oba) uses a static permittivity of 4.3 to 5.6 by axis.", "Each charge's spin was chosen at a k-point that splits degenerate levels, and in PBEsol unless another came close there, so a higher one may be the true one. Only its likeliest places were calculated, so a lower one may have been missed. Only the nearest neighbours are listed, so longer bonds may be left out.", "The remaining notes are on the crystal's structure and ground state.", "The gap in r²SCAN is typically 20 to 30% too narrow, by our tests."], "caution": "Some of these results are doubtful; see the notes after them.", "values": {"stable_charges": null, "transition_levels": null, "formation_energy_with_fermi_level_at_valence_band_top_eV": null, "formation_energy_with_fermi_level_in_mid_gap_eV": null}, "structure": {"cell": {"a": 13.713, "b": 7.641, "c": 8.842, "beta": 122.23}, "sites": [["In", "4a", 0, 0.2292, 0], ["N", "4a", 0.0294, 0.4918, 0.7616], ["N", "4a", 0.2309, 0.162, 0.1845], ["N", "4a", 0.4321, 0.4388, 0.6996], ["O", "4a", 0.0424, 0.3321, 0.8116], ["O", "4a", 0.0559, 0.3864, 0.3635], ["O", "4a", 0.1615, 0.0593, 0.0649], ["O", "4a", 0.1908, 0.2958, 0.2156], ["O", "4a", 0.3361, 0.1312, 0.2678], ["O", "4a", 0.3648, 0.3312, 0.5858], ["O", "4a", 0.4074, 0.5103, 0.8023], ["O", "4a", 0.4879, 0.0118, 0.5952], ["O", "4a", 0.5246, 0.4723, 0.7075]], "relaxed_in": "r²SCAN", "starting_structure": "a calculated one from the Alexandria database"}, "ground_state": {"method": "r²SCAN", "program": "our DFT code", "energy_above_hull_meV_per_atom": 0, "magnetic_order": "none"}, "notes_on_the_results": {"notes": ["The band edges are HSE06's, by our DFT code, 5.3 eV apart. Aligned by the mean electrostatic potential, HSE06's valence-band top lies 0.97 eV below r²SCAN's, and its conduction-band bottom 0.54 eV above r²SCAN's, whose gap is 3.79 eV with the supercell's settings. Unless it is said below, a deep level stays put while those edges move, so its depth changes by that edge's shift.", "The defect's levels aren't settled, since at a charge of +2 and −2 a run didn't finish or didn't settle.", "The study goes on without counting those runs of the defect, so none of the numbers below is settled. That leaves no calculated state at a charge of +2 and −2, though one there may be stable. It may lie far lower, so any formation energy below may be far too high, and any charge beyond those that were calculated is a guess. As the Fermi level rises through the gap, the defect's charge goes from +1 to 0, then −1. (+1/0) lies 1.62 eV above the valence-band top and 3.68 eV below the conduction-band bottom. (0/−1) lies 4.04 eV above the valence-band top and 1.26 eV below the conduction-band bottom.", "At a charge of −1, with one unpaired electron and 76% of the atoms' spin on one N and two O, it has 1 O at 1.38 Å, and 2 O atoms have moved 1.0 to 1.2 Å off their sites. At a charge of 0, it has 1 O at 1.38 Å, and 2 O atoms have moved 0.6 to 0.7 Å off their sites. At a charge of +1, with one unpaired electron and 89% of the atoms' spin on two O, it has 1 O at 1.24 Å, and one O atom has moved 1.4 Å off its site.", "Formation energy, not settled: 1.69 eV with the Fermi level in mid-gap (0.07 eV at the valence-band top and 0.43 eV at the conduction-band bottom), with a chemical potential, counted from the element at 0 K, of 0.00 eV for O, in equilibrium with solid In₂O₃ from the Materials Project. By these energies the crystal can't form from N₂ and O₂ at 1000 K and 1 bar (−1.03 eV for N and −1.10 eV for O), so the growth that needs the least of those gases is taken, whether or not it is the best.", "At a charge of +1 the defect can capture an electron from the conduction-band bottom, which frees 3.68 eV. Its luminescence isn't settled, since its levels aren't, so these numbers are only for information. The atoms then move, by 8.3 amu^½ Å in mass-weighted distance, and give 2.04 eV to phonons, so the emission peaks at 1.65 eV. Of that relaxation, 0.37 eV is the correction for the cell's size, mostly for the ions' polarisation beyond it. The motion and its forces are only those within the cell. By the forces that set off that motion, the phonons' mean energy is 72 meV, and so the Huang–Rhys factor is 28. That makes the band 0.90 eV wide at half its height in the cold, and 0.96 eV at 300 K. The two states' parabolas cross 0.33 eV up, which is the classical barrier to capture without light. Any error in HSE06's gap passes into these energies.", "At a charge of +2, 0 and −2 at least one starting structure didn't settle, or rearranged the whole cell, and is left out.", "The remaining notes are on the crystal's structure and ground state.", "The crystal's relaxation moved far from the starting structure."], "on_the_method": {"known_error": "This sort of defect wasn't checked systematically, but donors' levels deeper than 0.1 eV were 0.4 eV from measured ones on average, and anion vacancies' 0.6 eV; formation energies were 0.5 eV off for Schottky and Frenkel pairs, nearly all in halides, and a like calculation of neutral oxygen vacancies was 0.8 eV off."}}, "run_times": {"this_property": ["Our DFT code, r²SCAN single point (26 atoms, 3×3×3 k-mesh): 17 s on 4 vCPUs (AMD EPYC).", "Our DFT code, HSE06 single point with band energies (26 atoms, 16 k-points, bands at 1 k-point): 93 s on 16 vCPUs (AMD EPYC).", "Our DFT code, r²SCAN single point with band energies (26 atoms, 60 k-points, bands at 4 k-points): 12 s on 16 vCPUs (AMD EPYC).", "Our DFT code, r²SCAN DFPT Γ-point phonons, permittivity and Born charges with their ground state (26 atoms, 3×3×3 k-mesh, further k-points of its own for the field's response): 82 s on 16 vCPUs (AMD EPYC).", "pydefect, finite-size charge corrections, 9 runs: 2 to 3 s each on 4 vCPUs, summing to 23 s.", "Its runs, timed or not, include those on the perfect crystal, and any on an element, but not those behind its hull of competing phases."]}}